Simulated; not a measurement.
{"formula": "La3Te4", "space_group": "I-43d", "property": "relaxed structure and ground state", "method": {"name": "revPBE", "program": "dft", "in_general": "The crystal is relaxed with density functional theory in a plane-wave PAW code, using revPBE, a GGA functional, with spin. DFT starts from a learned potential's guess (PET-MAD or PET-OMat) where that lies near the starting structure, and from the starting structure too where the guess goes far. A few collinear magnetic orders are tried wherever a moment survives, and the relaxation keeps the starting symmetry unless such an order lowers it. All this is at 0 K, for perfectly ordered crystals, without zero-point energy, spin–orbit coupling, a Hubbard U or long-range dispersion forces."}, "values": {"volume_Å3_per_atom": 33.25, "density_g_per_cm3": 6.62, "formation_energy_eV_per_atom": -1.589, "band_gap_eV": 0.0, "magnetic_order": "none"}, "structure": {"cell": {"a": 9.764}, "sites": [["La", "12a", 0.375, 0, 0.25], ["Te", "16c", 0.0755, 0.0755, 0.0755]], "relaxed_in": "revPBE", "starting_structure": "a measured one from the Crystallography Open Database", "before_relaxation": {"space_group": "I-43d", "cell": {"a": 9.619}, "sites": [["La", "12a", 0.375, 0, 0.25], ["Te", "16c", 0.083, 0.083, 0.083]]}}, "measured": ["Measured at an unlisted temperature: a = 9.619 Å (Inorganic Materials (USSR) 1, 943, 1965; COD 1537887). The relaxed volume is 4.6% larger. In the measured cell, the relaxed fractional coordinates put every atom within 0.13 Å of its measured place."], "notes_on_the_results": {"notes": ["Relaxed La₃Te₄: space group I-43d, 14 atoms in the primitive cell, 33.25 Å³ per atom, 6.62 g/cm³", "Neighbours: La has 8 Te (4 at 3.30 and 4 at 3.46 Å). Te has 6 La (3 at 3.30 and 3 at 3.46 Å).", "DFT ends in this structure both from the starting structure and from a learned potential's guess.", "Formation energy: −1.589 eV per atom, from double hcp La (space group P6_3/mmc) and trigonal Te (space group P3_121).", "Magnetism: no moments. No lower state came from starting with parallel or opposed spins.", "Band gap (revPBE): none, so it is a metal. The density of states at the Fermi level, averaged over about 0.1 eV, is 1.03 per eV per atom."]}, "run_times": {"this_calculation": ["revPBE single point, 10 runs (14 atoms): from 10 s (5×5×5 k-mesh, light settings) to 2.8 min (5×5×5 k-mesh, spin-polarised, light settings) on 4 vCPUs, summing to 8.7 min.", "revPBE single point, 3 runs (spin-polarised, light settings): from 37 s (14 atoms, 5×5×5 k-mesh) to 98 s (28 atoms, 64 k-points) on 16 vCPUs (AMD EPYC), summing to 3.4 min.", "revPBE relaxation, 2 runs (14 atoms): 33 s (32 k-points, 4 steps) and 2.5 min (5×5×5 k-mesh, 5 steps) on 4 vCPUs.", "revPBE single point with band energies, 2 runs (14 atoms, 5×5×5 k-mesh, bands at 29 k-points): 40 to 41 s each on 4 vCPUs (AMD EPYC).", "Together these used 1.8 vCPU-hours."]}}